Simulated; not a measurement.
{"subject": "Diffusion of one Ga adatom on Al(100)", "series": ["Adatoms on Al(100), in which the adatom changes", "Ga adatoms on metals' fcc (100) faces, in which the substrate's metal changes"], "substrate": "The cell has Al₈₀ and one adatom, in 11.28 × 11.28 Å at 90°, and is 23.5 Å high. It was cut from the fcc crystal (a = 3.990 Å in r²SCAN+rVV10), with close-packed rows along x, and its lowest 32 atoms are held. The clean slab was relaxed in each semilocal method, also from one random shake, which found nothing lower by over 0.02 eV. No other reconstruction was tried, whatever the real face does.", "method": {"r²SCAN+rVV10": "Plane-wave PAW in the DFT code, with a cutoff of 450 eV (the middle of a smooth one), 3 × 3 k-points centred on Γ, Gaussian smearing of 0.15 eV extrapolated to zero, and a dipole correction. Sites and saddles were run without spin, unless a test of each found a lower magnetic state. Each site and saddle is converged to 0.03 eV/Å on DFT's own forces, and each saddle's DFT curvature along its path is negative or nearly zero, unless a doubt says otherwise. Forces had an SCF tolerance of 1e-6 eV an atom, which is looser than the default. Each energy had the default, and the program's search for lower electronic states.", "PBEsol": "Converged in the same way at its own lattice constant (+0.6%), with a cutoff of 420 eV. Its points began at r²SCAN+rVV10's, and it had no search of its own for other sites or paths.", "RPBE": "Converged in the same way at its own lattice constant (+1.9%), with a cutoff of 420 eV. r²SCAN+rVV10's points didn't give its barriers, so it had a search of its own, from those paths.", "search": "The learned potential PET-MAD-S v1.6.0, corrected to this case's 15 r²SCAN+rVV10 points, proposed the structures. From 4 unlike places it found 1 site and traced 1 path between sites, and 2 exchanges with one surface atom, of which DFT followed the lowest if it came within about 0.6 eV of the hops. Every energy here is DFT's, but which sites a saddle joins, and the stability of each point in other directions, rest on that corrected potential.", "left_out": "The energies have no zero-point or thermal part, and no spin–orbit coupling. The cell is neutral, and the surface has no defects but those named."}, "known_errors": ["Against 87 measured barriers on flat faces, mostly of metals, r²SCAN+rVV10's median error is 26% (0.08 eV), more often too high than too low, which misses our mark of 20%. Between cases that share an adatom or a substrate and differ by over 0.1 eV, it has the right order in 169 of 186 pairs, with a mean error of 47% of the mean difference. The measurements have errors too, and those of different laboratories sometimes differ severalfold. On the 67 that all three have, the median errors are 25% in r²SCAN+rVV10, 26% in PBEsol and 19% in RPBE.", "Against 26 measured adsorption energies of metal atoms, nearly all on metals, r²SCAN+rVV10's median error is 26% (0.53 eV; always guessing the measured median gives 15%), and it binds too strongly in 21. That misses our mark of 10%.", "A harder search from other starts, begun on another potential, was made for 24 random cases of this sort. It changed none of 31 barriers by over 0.03 eV, and 2 more had a value in only one of the searches. Rearranged structures are only met by chance, and it met one over 0.1 eV below the usual search's lowest in 1 of those cases. In one its lowest site was 1.6 eV (20%) higher.", "In 15 random cases on flat metals, two more layers with a finer k-mesh and more vacuum changed barriers by a mean of 0.01 eV (2% of their mean size) and at most 0.03 eV, and adsorption energies by a mean of 0.04 eV (1% or less of their mean size) and at most 0.14 eV. In 1 case the larger cell gave no barrier. In one more the two cells' lowest sites were unlike structures, 2.8 eV apart.", "In 11 random cases on flat metals, a wider cell changed barriers by a mean of 0.01 eV (3% of their mean size) and at most 0.07 eV, and adsorption energies by a mean of 0.04 eV (1% of their mean size) and at most 0.11 eV. In one more the two cells' lowest sites were unlike structures, 1.1 eV apart."], "meanings": "An adsorption energy is from the clean slab and the free atom, and is negative where the atom binds. A barrier for hopping is the highest saddle on the lowest route that was found from the adatom's lowest site to a copy of it, less that site's energy. A structure counts as rearranged, and not as a site, if an atom of the slab has left its place, or if the adatom lies over 2 Å below where it would touch the slab from above (by covalent radii). In an exchange the adatom takes a surface atom's place, and that atom becomes the adatom. Its barrier also counts from the lowest site.", "energies_eV": {"barrier for hopping, in the easiest direction": {"r²SCAN+rVV10": 0.516, "PBEsol": 0.508, "RPBE": 0.368}, "barrier for exchange with a surface atom": {"r²SCAN+rVV10": 0.367, "PBEsol": 0.296}, "adsorption energy": {"r²SCAN+rVV10": -2.981, "PBEsol": -3.092, "RPBE": -2.439}}, "agreement_between_methods": ["The barrier for hopping spans 0.148 eV among these 3 methods, or 32% of their mean size.", "The adsorption energy spans 0.653 eV among these 3 methods, or 23% of their mean size.", "Of the easiest hop and exchange, exchange is lower in r²SCAN+rVV10 and PBEsol.", "They agree on the sign of each energy that more than one of them gives."], "rates_per_second": {"about": "At 25, 100, 250 and 400 °C, for crossing one copy of that saddle from the site that its barrier counts from, by transition-state theory with no tunnelling or recrossing. Every method takes r²SCAN+rVV10's prefactors, which treat the adatom alone, on a held slab, as a quantum harmonic oscillator. The prefactors haven't been checked against measurements, and an error of 0.1 eV in a barrier changes a rate 49-fold at 25 °C and 5.6-fold at 400 °C.", "hopping, in the easiest direction": {"prefactor": "4.2e12, 4.2e12, 4.2e12, 4.2e12 (from vibrations of 2.8, 3.5 and 3.5 THz at the site, and 2.4 and 3.5 THz across the saddle)", "r²SCAN+rVV10": "8.0e3, 4.5e5, 4.5e7, 5.7e8", "PBEsol": "1.1e4, 5.8e5, 5.3e7, 6.5e8", "RPBE": "2.5e6, 4.5e7, 1.2e9, 7.3e9", "fastest_over_slowest": "3.2e2, 1.0e2, 27, 13"}, "exchange with a surface atom": {"prefactor": "4.2e12, 4.2e12, 4.2e12, 4.2e12 (assumed to be that for hopping in the easiest direction, so these rates may be tenfold off or more)", "r²SCAN+rVV10": "2.6e6, 4.6e7, 1.2e9, 7.4e9", "PBEsol": "4.2e7, 4.2e8, 5.9e9, 2.5e10", "fastest_over_slowest": "16, 9.1, 4.8, 3.4"}}, "routes_in_r²SCAN+rVV10": {"barrier for hopping, in the easiest direction": "Routes of this height span the whole plane. On the corrected potential one of them has 1 move, of 2.8 Å, and advances by (0.0, -2.8) Å.", "barrier for exchange with a surface atom": "On the corrected potential the Al atom that is pushed out ends 3.9 Å from where the adatom was."}, "sites_and_saddles_in_r²SCAN+rVV10": {"lowest site": {"place": "a fourfold hollow", "nearest_neighbours_A": "4 Al at 2.65", "height_over_the_clean_slab's_outermost_atom_A": 1.67, "most_displaced_atom_of_the_slab": "Al, by 0.10 Å", "adatom's_Hirshfeld_moment_muB": 0.0, "change_in_the_work_function_eV": 0.04, "atoms_around_the_adatom_A": "Ga 0.00 0.00 0.00; Al 1.48 1.48 -1.63; Al -1.48 1.48 -1.63; Al 1.48 -1.48 -1.63; Al -1.48 -1.48 -1.63; Al 0.00 0.00 -3.62"}, "saddle of the hop": {"energy_over_the_lowest_site_eV": 0.516, "place": "a bridge", "nearest_neighbours_A": "1 Al at 2.68, 1 Al at 2.69", "height_over_the_clean_slab's_outermost_atom_A": 2.19, "most_displaced_atom_of_the_slab": "Al, by 0.08 Å", "adatom's_Hirshfeld_moment_muB": 0.0, "change_in_the_work_function_eV": 0.02, "adatom's_rough_share_of_the_motion_along_the_path": 0.95, "atoms_around_the_adatom_A": "Ga 0.00 0.00 0.00; Al 1.48 0.00 -2.24; Al -1.48 0.00 -2.24; Al 1.40 2.81 -2.16; Al -1.40 2.81 -2.16; Al -1.40 -2.81 -2.16; Al 1.40 -2.81 -2.16"}, "saddle of the exchange": {"energy_over_the_lowest_site_eV": 0.367, "nearest_neighbours_A": "1 Al at 2.53, 2 Al at 2.54, 1 Al at 2.75", "height_over_the_clean_slab's_outermost_atom_A": 0.37, "most_displaced_atom_of_the_slab": "Al, by 2.02 Å, with its neighbours 1 Ga at 2.53, 2 Al at 2.56, 1 Al at 2.67 Å", "adatom's_Hirshfeld_moment_muB": 0.0, "change_in_the_work_function_eV": -0.12, "adatom's_rough_share_of_the_motion_along_the_path": 0.66, "atoms_around_the_adatom_A": "Ga 0.00 0.00 0.00; Al -1.70 -1.70 0.76; Al 2.44 -0.59 -0.38; Al -0.59 2.44 -0.38; Al 0.89 0.90 -2.44; Al 0.91 -1.95 -2.38; Al -1.95 0.91 -2.38; Al 2.28 2.28 -0.38; Al -1.92 -1.92 -2.27; Al -0.36 -3.56 -0.37; Al -3.56 -0.36 -0.38; Al 2.36 -3.39 -0.38; Al -3.39 2.37 -0.38"}, "end of the exchange": {"nearest_neighbours_A": "1 Al at 2.56, 2 Al at 2.67, 1 Al at 2.76, 2 Al at 2.91, 1 Al at 2.97", "height_over_the_clean_slab's_outermost_atom_A": 0.05, "most_displaced_atom_of_the_slab": "Al, by 2.36 Å, with its neighbours 1 Ga at 2.56, 2 Al at 2.61, 1 Al at 2.65 Å", "place": "in the place of the atom that it pushed out", "adatom's_Hirshfeld_moment_muB": 0.0, "change_in_the_work_function_eV": -0.1, "atoms_around_the_adatom_A": "Ga 0.00 0.00 0.00; Al -1.53 -1.53 1.37; Al -0.19 2.66 -0.06; Al 2.66 -0.19 -0.06; Al 1.24 1.23 -2.13; Al -1.62 1.23 -2.08; Al 1.23 -1.62 -2.08; Al -1.60 -1.60 -1.92; Al -3.19 -0.07 -0.02; Al -0.06 -3.20 -0.02; Al 2.64 2.63 -0.05; Al -3.02 2.66 -0.05; Al 2.67 -3.02 -0.05; Al -0.20 -0.20 -4.08"}}, "in_the_other_searches": {"RPBE": {"lowest site": {"place": "a fourfold hollow", "nearest_neighbours_A": "4 Al at 2.79", "size_of_the_adatom's_moment_muB": 0.0}, "saddle of the easiest hop": {"place": "a bridge", "nearest_neighbours_A": "2 Al at 2.76", "size_of_the_adatom's_moment_muB": 0.0}}}, "clean_surface": {"work_function_eV": {"r²SCAN+rVV10": 4.42, "PBEsol": 4.35, "RPBE": 4.24}}, "free_atom": {"moment_muB": {"r²SCAN+rVV10": 1.0, "PBEsol": 1.0, "RPBE": 1.0}}, "run_times": ["r²SCAN+rVV10 relaxation of a bulk metal in the DFT code (1 atoms): 7 s on 8 vCPUs (AMD EPYC).", "r²SCAN+rVV10 relaxation of a clean slab (80 atoms): 103 s on 16 vCPUs (AMD EPYC).", "search for sites and paths on the learned potential PET-MAD-S v1.6.0 (81 atoms): 77 s on 8 vCPUs (Intel Xeon).", "r²SCAN+rVV10 single points that steer the search in the DFT code, 3 runs (81 atoms): 11 to 15 s each on one H100.", "search for sites and paths on the learned potential PET-MAD-S v1.6.0, corrected to the DFT points so far, 5 runs (81 atoms): 102 to 239 s each on 8 vCPUs (AMD EPYC, Intel Xeon).", "r²SCAN+rVV10 points that settle a minimum, and its search for lower states, in the DFT code, 2 runs (81 atoms): 23 to 47 s each on one H100.", "r²SCAN+rVV10 points that settle a saddle, and its search for lower states, in the DFT code, 2 runs (81 atoms): 28 to 38 s each on one H100.", "r²SCAN+rVV10 single point of a clean slab, with the search for lower states, in the DFT code (80 atoms): 111 s on 16 vCPUs (AMD EPYC).", "r²SCAN+rVV10 states of a free atom in the DFT code (1 atoms): 423 s on 8 vCPUs (Intel Xeon).", "r²SCAN+rVV10 single points for the adatom's vibrations in the DFT code, 2 runs (81 atoms): 16 to 17 s each on one H100.", "PBEsol relaxation of a bulk metal in the DFT code (1 atoms): 5 s on 8 vCPUs (AMD EPYC).", "PBEsol relaxation of a clean slab, 2 runs (80 atoms): 9 to 56 s each on 16 vCPUs (AMD EPYC).", "PBEsol single point of a clean slab, with the search for lower states, in the DFT code (80 atoms): 77 s on 16 vCPUs (AMD EPYC).", "PBEsol states of a free atom in the DFT code (1 atoms): 41 s on 8 vCPUs (AMD EPYC).", "PBEsol points that settle a minimum, and its search for lower states, in the DFT code, 2 runs (81 atoms): 37 to 40 s each on one H100.", "PBEsol points that settle a saddle, and its search for lower states, in the DFT code, 2 runs (81 atoms): 27 s each on one H100.", "RPBE relaxation of a bulk metal in the DFT code (1 atoms): 6 s on 8 vCPUs (AMD EPYC).", "RPBE relaxation of a clean slab, 2 runs (80 atoms): 12 to 65 s each on 16 vCPUs (AMD EPYC).", "RPBE single point of a clean slab, with the search for lower states, in the DFT code (80 atoms): 87 s on 16 vCPUs (AMD EPYC).", "RPBE states of a free atom in the DFT code (1 atoms): 42 s on 8 vCPUs (AMD EPYC).", "RPBE points that settle a minimum, and its search for lower states, in the DFT code (81 atoms): 48 s on one H100.", "RPBE points that settle a saddle, and its search for lower states, in the DFT code, 2 runs (81 atoms): 22 to 66 s each on one H100.", "RPBE single points that steer the search in the DFT code (81 atoms): 10 s on one H100."]}